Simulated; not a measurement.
{"material": "amorphous SiO₂/largely crystalline HfO₂ with an oxide layer of 50% Hg and 50% Lu", "family": "dipole layers between amorphous silica and largely crystalline hafnia", "design": {"dopant": "Lu", "codopant": "Hg", "share": 50}, "added_cations_1e14_per_cm2": {"Hg": 3.63, "Lu": 3.63}, "method": "Learned potentials made this structure. NEP89 quenched the two films, and PET-MAD relaxed them, and then, with every mass set to 25 u, melted the middle of the stack at 5000 K, held it at 3200 K for 4.5 ps, cooled it to 1400 K in 9 ps and then to 100 K, and relaxed it. r²SCAN at 500 eV (PAW, Γ point, dipole correction) then relaxed it for up to 12 steps, towards 0.12 eV/Å. Atoms tagged 0 stayed where the potentials put them, and those tagged 2 moved as one body. The undoped stacks' and crystalline oxides' values were calculated beforehand in the DFT code, with the same PAW files. A threshold shift is the vacuum step of a blank, which is the same stack with a layer of HfO₂, less this stack's.", "check_against_measurements": "This method missed its check: for six elements, differences between mean shifts were 0.32 V off, where 0.25 was allowed and predicting no change gives 0.44. That supports a large change's direction, and not its size. The other quantities are unchecked. No measured shift was compared for Hg. No measured shift was compared for Lu.", "limits": "There is no silicon channel, gate metal or fixed charge, and the layer was put at the interface by hand. The potentials have no explicit long-range electrostatics. PET-MAD's energies favour large dipoles more than r²SCAN's do, so it probably exaggerates differences between layers. The slab's free faces can set its gap. The melt's height is fixed by an assumed volume for each oxide, which the added thickness mostly repeats.", "note": "This is one small glass. Its step scatters from glass to glass by 0.6 to 1.2 V, depending on the layer, so only the mean of many is a prediction. A state's shares are as the DFT code divides it among the atoms, and another division would give other shares.", "zero_of_the_shifts": "The blank only adds HfO₂ to HfO₂, which should shift nothing, yet its vacuum step lies 0.26 ± 0.05 V from that of the stack with no layer, for an unknown cause. So the zero of these shifts is unsure by about that much, and those from the blank were mostly more negative than the measured ones.", "left_out_of_the_mean_because": "the gap was under 0.2 eV", "r2SCAN": {"vacuum_step_hafnia_less_silica_eV": -1.206, "slab_gap_eV": 0.014, "highest_filled_state_shares": {"O": 0.95, "Si": 0.0, "Hf": 0.04, "Lu": 0.01, "Hg": 0.0}, "lowest_empty_state_shares": {"O": 0.95, "Si": 0.02, "Hf": 0.01, "Lu": 0.02, "Hg": 0.0}, "threshold_shift_V": -0.7, "largest_force_left_eV_per_angstrom": 0.048, "dopants": {"Hg": {"effective_coordination_number": 2.06, "oxygen_bond_angstrom": 2.12, "share_of_its_oxygens_on_Si": 0.62, "share_of_its_oxygens_on_Hf": 0.38}, "Lu": {"effective_coordination_number": 5.26, "oxygen_bond_angstrom": 2.208, "share_of_its_oxygens_on_Si": 0.64, "share_of_its_oxygens_on_Hf": 0.55}}, "Si_O_Si_bridges": 38, "oxygens_on_one_Si": 20, "O_O_bonds": 0}, "structure_from_the_learned_potentials": {"cell_angstrom": [10.5, 10.5, 29.0], "elements": "O O O O O Si O Si O O O O Si O Si O Si O Si O O O O Si O Si Si Si O Si O O O Si O Si Si O Si Si O O Si O O Si O Si O O O O O O O Si Si O O O O Si O O O O O O Si O O Si O Hf O O O O Hf Hf O O Hf O O Hf O O Hf O Hf O O O O O Hf O Hf O O O O O O O Hf O O O Hf Hf Hf O O Hf O Hf Hf O O O Hf Hf Hf O O O O O O Hf Hf Hf O O Hf O O O O O O Hf Lu O O O Hg Lu O Hg O O O Hg O O Lu Hg Lu O", "tags": "000101110101011001100000000101101110000000101101110011000101111110111101122221211211221121212222121122221221211221121212221111222112111211111212111111111111111111", "positions_angstrom": [[1.98, 3.914, 7.884], [7.871, 2.614, 8.002], [5.545, 5.747, 6.506], [5.126, 8.204, 10.445], [4.013, 0.08, 5.926], [8.779, 2.299, 14.892], [5.795, 4.227, 10.66], [0.848, 4.912, 11.607], [9.98, 6.447, 5.125], [6.58, 1.374, 18.13], [4.756, 4.007, 8.274], [6.647, 1.049, 11.984], [0.583, 4.335, 8.614], [6.954, 9.875, 9.785], [4.027, 8.901, 11.494], [0.914, 9.46, 8.864], [7.845, 2.907, 6.387], [0.277, 6.014, 17.575], [2.082, 10.438, 9.45], [8.814, 4.104, 5.866], [8.344, 1.584, 5.552], [6.611, 7.559, 8.184], [1.002, 4.284, 5.471], [5.262, 9.753, 6.542], [1.362, 9.98, 6.35], [8.335, 0.04, 6.074], [10.143, 5.045, 5.965], [6.234, 10.225, 18.055], [5.351, 8.254, 5.919], [6.552, 4.074, 13.993], [1.461, 1.155, 10.304], [2.798, 0.661, 8.178], [2.85, 1.696, 12.497], [6.876, 0.909, 10.411], [9.48, 1.686, 13.506], [9.176, 7.733, 5.763], [5.084, 4.227, 6.704], [10.095, 8.07, 7.06], [2.203, 3.553, 6.296], [0.196, 9.522, 7.415], [6.27, 3.27, 6.136], [4.989, 9.603, 8.129], [1.004, 9.784, 18.476], [9.394, 0.018, 7.329], [4.321, 2.802, 18.649], [4.946, 3.25, 9.702], [2.123, 1.965, 5.991], [2.237, 2.308, 11.132], [4.079, 1.155, 15.158], [8.363, 4.116, 10.142], [6.756, 10.362, 6.414], [8.835, 9.25, 5.145], [3.195, 7.769, 12.258], [4.633, 9.889, 12.579], [10.26, 2.956, 8.787], [2.582, 0.539, 6.579], [6.294, 7.138, 6.636], [3.05, 9.637, 10.407], [7.734, 7.048, 5.955], [3.26, 0.845, 17.523], [8.416, 1.45, 10.167], [7.25, 4.811, 11.113], [5.1, 3.591, 13.587], [0.978, 3.251, 11.582], [3.458, 2.991, 10.315], [10.331, 5.324, 7.567], [5.732, 1.809, 9.628], [0.855, 5.167, 9.975], [8.753, 2.782, 9.332], [8.924, 1.149, 15.976], [3.7, 4.014, 5.888], [5.928, 8.745, 9.156], [4.158, 6.676, 14.959], [1.806, 7.141, 22.348], [5.304, 0.458, 23.875], [0.056, 0.771, 22.049], [5.303, 3.265, 23.813], [6.401, 6.752, 17.682], [8.807, 1.891, 22.343], [3.637, 2.647, 16.529], [0.881, 5.923, 15.152], [1.804, 0.458, 23.87], [3.298, 4.257, 19.576], [1.869, 8.338, 14.876], [5.308, 8.518, 23.822], [5.307, 7.142, 22.352], [10.05, 5.514, 12.334], [2.353, 9.719, 19.412], [3.557, 9.807, 23.447], [4.779, 4.256, 16.46], [0.058, 9.809, 23.445], [9.61, 3.717, 15.169], [3.556, 0.772, 22.055], [8.806, 5.706, 23.873], [5.301, 5.704, 23.875], [7.06, 8.55, 21.87], [3.673, 0.929, 19.464], [0.056, 6.024, 22.053], [4.715, 6.176, 16.788], [1.922, 7.184, 20.238], [1.804, 5.705, 23.868], [3.556, 6.025, 22.053], [1.802, 3.265, 23.808], [7.055, 6.026, 22.06], [5.337, 1.571, 20.408], [3.549, 3.295, 21.858], [0.053, 4.554, 23.438], [3.593, 8.033, 17.379], [0.056, 8.545, 21.867], [8.718, 2.147, 20.09], [0.182, 2.779, 19.69], [3.552, 4.555, 23.439], [5.305, 1.891, 22.346], [7.734, 9.645, 18.276], [7.71, 4.427, 18.848], [7.057, 9.808, 23.451], [1.066, 4.636, 19.84], [1.805, 1.89, 22.339], [6.89, 6.107, 19.51], [1.809, 8.516, 23.817], [8.805, 3.267, 23.812], [0.051, 3.296, 21.854], [0.552, 7.713, 16.309], [0.692, 4.222, 16.57], [0.181, 6.494, 19.536], [1.275, 9.706, 16.852], [7.054, 3.299, 21.86], [7.056, 0.776, 22.062], [8.808, 8.517, 23.825], [5.437, 4.609, 20.047], [1.946, 3.069, 15.437], [7.054, 4.556, 23.444], [6.595, 2.985, 19.601], [3.661, 7.971, 19.4], [5.334, 7.278, 20.253], [8.811, 0.459, 23.872], [2.6, 6.75, 13.804], [3.644, 5.945, 18.605], [0.162, 0.586, 18.91], [4.996, 9.809, 19.058], [2.273, 3.794, 17.757], [3.565, 8.549, 21.865], [7.048, 5.379, 14.823], [8.807, 7.144, 22.353], [9.138, 5.628, 14.2], [7.227, 2.677, 14.64], [9.251, 7.621, 15.419], [7.276, 6.394, 10.972], [7.89, 8.055, 11.955], [3.4, 9.737, 16.037], [10.107, 3.052, 17.826], [7.494, 8.483, 16.091], [2.044, 2.082, 20.175], [5.788, 9.678, 16.539], [2.126, 5.338, 12.471], [1.093, 1.981, 13.797], [8.774, 6.746, 20.151], [0.189, 8.342, 18.476], [4.866, 1.449, 13.226], [8.641, 10.318, 12.864], [8.772, 1.028, 18.018], [7.541, 4.324, 12.648]]}, "structure_after_r2SCAN": {"cell_angstrom": [10.5, 10.5, 29.0], "elements": "O O O O O Si O Si O O O O Si O Si O Si O Si O O O O Si O Si Si Si O Si O O O Si O Si Si O Si Si O O Si O O Si O Si O O O O O O O Si Si O O O O Si O O O O O O Si O O Si O Hf O O O O Hf Hf O O Hf O O Hf O O Hf O Hf O O O O O Hf O Hf O O O O O O O Hf O O O Hf Hf Hf O O Hf O Hf Hf O O O Hf Hf Hf O O O O O O Hf Hf Hf O O Hf O O O O O O Hf Lu O O O Hg Lu O Hg O O O Hg O O Lu Hg Lu O", "tags": "000101110101011001100000000101101110000000101101110011000101111110111101122221211211221121212222121122221221211221121212221111222112111211111212111111111111111111", "positions_angstrom": [[1.98, 3.914, 7.884], [7.871, 2.614, 8.002], [5.545, 5.747, 6.506], [5.109, 8.091, 10.361], [4.013, 0.08, 5.926], [8.903, 1.993, 14.835], [5.828, 4.122, 10.688], [0.952, 4.863, 11.583], [9.98, 6.447, 5.125], [6.731, 0.835, 18.103], [4.756, 4.007, 8.274], [6.608, 0.85, 11.936], [0.583, 4.335, 8.614], [6.961, 9.812, 9.753], [4.048, 8.764, 11.404], [0.914, 9.46, 8.864], [7.845, 2.907, 6.387], [0.488, 5.501, 17.588], [2.098, 10.414, 9.446], [8.814, 4.104, 5.866], [8.344, 1.584, 5.552], [6.611, 7.559, 8.184], [1.002, 4.284, 5.471], [5.262, 9.753, 6.542], [1.362, 9.98, 6.35], [8.335, 0.04, 6.074], [10.143, 5.045, 5.965], [6.409, 9.687, 18.04], [5.351, 8.254, 5.919], [6.679, 3.85, 14.025], [1.508, 1.106, 10.354], [2.798, 0.661, 8.178], [2.986, 1.595, 12.48], [6.871, 0.838, 10.349], [9.619, 1.479, 13.414], [9.176, 7.733, 5.763], [5.084, 4.227, 6.704], [10.095, 8.07, 7.06], [2.203, 3.553, 6.296], [0.196, 9.522, 7.415], [6.27, 3.27, 6.136], [4.989, 9.603, 8.129], [1.162, 9.253, 18.543], [9.394, 0.018, 7.329], [4.492, 2.292, 18.712], [4.965, 3.208, 9.679], [2.123, 1.965, 5.991], [2.323, 2.253, 11.159], [4.246, 0.729, 15.166], [8.402, 4.066, 10.176], [6.756, 10.362, 6.414], [8.835, 9.25, 5.145], [3.321, 7.723, 12.384], [4.758, 9.724, 12.489], [10.26, 2.956, 8.787], [2.582, 0.539, 6.579], [6.294, 7.138, 6.636], [3.028, 9.535, 10.403], [7.734, 7.048, 5.955], [3.447, 0.35, 17.553], [8.396, 1.422, 10.17], [7.272, 4.712, 11.146], [5.214, 3.405, 13.611], [1.107, 3.22, 11.656], [3.485, 2.95, 10.29], [10.331, 5.324, 7.567], [5.736, 1.752, 9.588], [0.838, 5.148, 9.98], [8.76, 2.755, 9.324], [9.019, 0.79, 15.863], [3.7, 4.014, 5.888], [5.925, 8.717, 9.119], [4.378, 6.28, 14.927], [1.986, 6.493, 22.349], [5.483, -0.19, 23.877], [0.235, 0.123, 22.051], [5.482, 2.617, 23.815], [6.588, 6.269, 17.706], [8.986, 1.243, 22.344], [3.809, 2.171, 16.602], [1.208, 5.52, 15.158], [1.983, -0.19, 23.872], [3.482, 3.742, 19.641], [2.077, 7.991, 14.916], [5.487, 7.87, 23.823], [5.487, 6.494, 22.354], [10.214, 5.44, 12.422], [2.53, 9.171, 19.45], [3.736, 9.159, 23.449], [4.949, 3.782, 16.463], [0.237, 9.161, 23.447], [9.763, 3.376, 15.191], [3.735, 0.124, 22.057], [8.986, 5.058, 23.874], [5.481, 5.056, 23.877], [7.24, 7.902, 21.872], [3.849, 0.38, 19.489], [0.235, 5.376, 22.055], [4.938, 5.708, 16.758], [2.139, 6.56, 20.237], [1.984, 5.057, 23.87], [3.735, 5.377, 22.054], [1.982, 2.617, 23.81], [7.235, 5.378, 22.062], [5.534, 0.968, 20.403], [3.729, 2.647, 21.86], [0.233, 3.906, 23.439], [3.672, 7.454, 17.375], [0.235, 7.897, 21.869], [8.872, 1.599, 20.056], [0.362, 2.199, 19.7], [3.732, 3.907, 23.441], [5.484, 1.243, 22.348], [7.928, 9.141, 18.214], [7.794, 3.844, 18.747], [7.237, 9.16, 23.453], [1.236, 4.062, 19.857], [1.984, 1.242, 22.341], [7.063, 5.521, 19.498], [1.989, 7.868, 23.818], [8.984, 2.619, 23.813], [0.23, 2.648, 21.856], [0.805, 7.248, 16.38], [0.886, 3.725, 16.615], [0.369, 5.931, 19.553], [1.442, 9.222, 16.926], [7.234, 2.651, 21.862], [7.236, 0.128, 22.063], [8.987, 7.869, 23.826], [5.631, 4.029, 20.142], [2.147, 2.61, 15.455], [7.234, 3.908, 23.446], [6.797, 2.399, 19.637], [3.848, 7.408, 19.415], [5.52, 6.7, 20.275], [8.99, -0.189, 23.874], [2.769, 6.435, 13.878], [3.953, 5.389, 18.632], [0.291, 0.044, 18.938], [5.171, 9.238, 19.036], [2.468, 3.315, 17.796], [3.744, 7.901, 21.867], [7.182, 5.078, 14.957], [8.987, 6.496, 22.354], [9.29, 5.316, 14.284], [7.365, 2.412, 14.547], [9.499, 7.18, 15.494], [7.26, 6.293, 11.016], [8.208, 7.868, 11.805], [3.59, 9.269, 16.087], [10.317, 2.511, 17.813], [7.671, 7.961, 16.106], [2.209, 1.484, 20.184], [5.925, 9.135, 16.537], [2.335, 5.351, 12.244], [1.214, 1.634, 13.81], [8.945, 6.109, 20.157], [0.388, 7.795, 18.534], [4.954, 1.297, 13.279], [8.973, 10.106, 12.68], [8.945, 0.561, 17.924], [7.618, 4.222, 12.675]]}, "run_times": ["melt and quench of 2 cells with the learned potential PET-MAD, 64 runs (162 atoms): 2,402 to 5,779 s each on 4 vCPUs (AMD EPYC, Intel Xeon).", "r²SCAN relaxation, 122 runs (162 atoms): 155 to 1,559 s each on 16 vCPUs (AMD EPYC, Intel Xeon).", "HSE06 single point, 3 runs (162 atoms): 502 to 911 s each on 16 vCPUs (AMD EPYC, Intel Xeon)."]}